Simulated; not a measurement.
{"formula": "KMgNiCl6", "space_group": "C2", "property": "band gap", "method": {"name": "HSE06, without phonons or spin–orbit coupling", "program": "dft", "known_error": "In our tests on 44 magnetic insulators of 3d metals, HSE06 missed the measured gap, mostly an edge of absorption, by 0.7 eV on average, and was usually too wide."}, "notes": ["Whether the gap is direct is judged in the zone of the magnetic cell, which is twice as large as the crystal's primitive cell and folds its bands.", "HSE06 can hold up moments and open a false gap in a compound that is really a metal, as many with one d electron or a mixed valence are.", "The remaining notes are on the crystal's structure and ground state.", "r²SCAN+U+rVV10 can choose the wrong magnetic order, or give one to a crystal that really has none."], "structure": {"cell": {"a": 6.418, "b": 10.425, "c": 6.852, "beta": 92.54}, "sites": [["K", "2a", 0, 0, 0], ["Mg", "2b", 0, 0.6741, 0.5], ["Ni", "2b", 0, 0.3289, 0.5], ["Cl", "4c", 0.1342, 0.4856, 0.6941], ["Cl", "4c", 0.172, 0.1815, 0.6885], ["Cl", "4c", 0.1995, 0.815, 0.7155]], "relaxed_in": "r²SCAN+U+rVV10 (U = 2.4 eV on Ni)", "starting_structure": "a calculated one from the Alexandria database"}, "values": {"band_gap_eV": 1.47, "gap_type": "direct", "least_direct_gap_eV": 1.47, "sizes_of_the_largest_moments_within_atomic_spheres_μB": {"Ni": 1.06}}, "ground_state": {"method": "r²SCAN+U+rVV10", "program": "dft", "energy_above_hull_meV_per_atom": 107, "band_gap_eV": 0.47, "magnetic_order": "antiferromagnetic"}, "run_times": {"this_property": ["HSE06 single point with band energies (18 atoms, 24 k-points, bands at 5 k-points, spin-polarised): 1.9 min on 16 vCPUs (Intel Xeon)."]}}